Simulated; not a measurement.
{"formula": "CeNi2Sb2", "space_group": "P4/nmm", "property": "electric field gradients and quadrupole couplings", "method": {"name": "r²SCAN", "program": "our DFT code", "known_error": "In our tests on 74 crystals, none a known magnet or with a U, 83 quadrupole couplings lay typically 10% from the measured ones, but small ones can be far off, and in four salts with nearly degenerate d orbitals Fe's Mössbauer splittings were mostly 1.6 to 3 times too large."}, "notes": ["The gradients are for atoms at rest. Vzz is the tensor's principal value of largest size. A coupling is the size of eQVzz/h, for the isotope's tabulated quadrupole moment Q (Stone, IAEA, INDC(NDS)-0833, 2021). A site's number counts its element's sites in the structure's order.", "Spin–orbit coupling is left out, which can move the gradients at and beside Ce and Sb. In our tests it moved some heavy elements' by next to nothing, and Bi's in Bi₂Se₃ by over half.", "The gradients are those of the magnetic state, whose order, uneven filling of the orbitals or slight distortion can give a site a gradient or an asymmetry that the structure's symmetry forbids. Where it makes a site's atoms differ, the largest is given. An NQR line leaves out the hyperfine field of that order, which would split it.", "The remaining notes are on the crystal's structure and ground state.", "r²SCAN leaves the 4f electron of trivalent Ce at the Fermi level, which can make an insulator a metal. A partly filled 4f shell has several states in r²SCAN, and a calculation can end in one that is up to 0.1 eV per atom above the lowest.", "r²SCAN can give a metal moments that are too large, or that the real one lacks, and can choose the wrong order."], "caution": "Some of these results are doubtful; see the notes after them.", "structure": {"origin_choice": 2, "cell": {"a": 4.48, "c": 9.905}, "sites": [["Ce", "2c", 0.25, 0.25, 0.2387], ["Ni", "2a", 0.75, 0.25, 0], ["Ni", "2c", 0.25, 0.25, 0.6206], ["Sb", "2b", 0.75, 0.25, 0.5], ["Sb", "2c", 0.25, 0.25, 0.8733]], "relaxed_in": "r²SCAN", "starting_structure": "a calculated one from the Materials Project"}, "values": {"sites": {"Ce": {"Vzz_1e21_V_per_m2": null}, "Ni1": {"Vzz_1e21_V_per_m2": 0.35, "asymmetry": 0.52, "isotope": "61Ni", "quadrupole_coupling_size_MHz": 1.39, "highest_NQR_line_MHz": 0.724}, "Ni2": {"Vzz_1e21_V_per_m2": 0.59, "asymmetry": 0.88, "isotope": "61Ni", "quadrupole_coupling_size_MHz": 2.31, "highest_NQR_line_MHz": 1.3}, "Sb1": {"Vzz_1e21_V_per_m2": -19.0, "asymmetry": 0.05, "Vzz_axis": "along c", "isotope": "121Sb", "quadrupole_coupling_size_MHz": 249, "highest_NQR_line_MHz": 74.7}, "Sb2": {"Vzz_1e21_V_per_m2": 0.83, "asymmetry": 0.53, "Vzz_axis": "along c (towards a neighbouring Ni)", "isotope": "121Sb", "quadrupole_coupling_size_MHz": 10.9, "highest_NQR_line_MHz": 3.12}}}, "ground_state": {"method": "r²SCAN", "program": "our DFT code", "energy_above_hull_meV_per_atom": 0, "magnetic_order": "antiferromagnetic", "kind_of_order_is_decided_in_this_method": false}, "notes_on_the_results": {"notes": ["In 10²¹ V/m², Vzz comes out as +1.75 (asymmetry 0.10) at Ce. That isn't given as a value, since the f shell may be partly filled, and this calculation can't be relied on for which of its orbitals are filled.", "At Sb2, a coarser mesh of k-points changes the gradient by 11%.", "By Löwdin's projections, Sb1's p orbital along the axis of Vzz holds 1.32 electrons, and the two across it 1.10 each on average; Sb2's p orbital along the axis of Vzz holds 1.25 electrons, and the two across it 1.26 each on average. These counts move charge from anions to cations, so they compare only between sites with like neighbours, and to about 0.03 electron. In our tests such counts followed large changes of a gradient, but not always those of about 10%.", "The gradient at Ni1 and Ni2 is less sure than the known error says. In our repeats of gradients over 0.3 × 10²¹ V/m² that passed our other checks, our DFT code's and VASP's sizes differed by over a quarter at 17 of 48 sites of Ni and 12 of 44 of Ir, against 4% of all others.", "At Ni1 and Ni2, a coarser mesh of k-points may change the gradient by up to a quarter, or by 0.04 × 10²¹ V/m² where it is small.", "Where the asymmetry is near 1, Vzz's sign and axis say little.", "The remaining notes are on the crystal's structure and ground state.", "The magnetic order is undecided, since the lowest states are too close to rank with confidence.", "In its magnetic order, a distortion strains the crystal by up to 0.5% and shifts atoms by up to 0.02 Å, which is averaged out in the structure that is given."]}, "run_times": {"this_property": ["Our DFT code, r²SCAN single point with electric field gradients, 2 runs (20 atoms, spin-polarised): 2.8 min (216 k-points) and 4.5 min (500 k-points) on 16 vCPUs (AMD EPYC).", "Our DFT code, r²SCAN single point (20 atoms, 216 k-points, spin-polarised): 2.6 min on 16 vCPUs (AMD EPYC).", "Together these used 2.6 vCPU-hours."]}}